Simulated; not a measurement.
{"material": "amorphous SiO₂/largely crystalline HfO₂ with an oxide layer of 50% Ce and 50% Y", "family": "dipole layers between amorphous silica and largely crystalline hafnia", "design": {"dopant": "Y", "codopant": "Ce", "share": 50}, "added_cations_1e14_per_cm2": {"Ce": 3.63, "Y": 3.63}, "method": "Learned potentials made this structure. NEP89 quenched the two films, and PET-MAD relaxed them, and then, with every mass set to 25 u, melted the middle of the stack at 5000 K, held it at 3200 K for 4.5 ps, cooled it to 1400 K in 9 ps and then to 100 K, and relaxed it. r²SCAN at 500 eV (PAW, Γ point, dipole correction) then relaxed it for up to 12 steps, towards 0.12 eV/Å. Atoms tagged 0 stayed where the potentials put them, and those tagged 2 moved as one body. The undoped stacks' and crystalline oxides' values were calculated beforehand in the DFT code, with the same PAW files. A threshold shift is the vacuum step of a blank, which is the same stack with a layer of HfO₂, less this stack's.", "check_against_measurements": "This method missed its check: for six elements, differences between mean shifts were 0.32 V off, where 0.25 was allowed and predicting no change gives 0.44. That supports a large change's direction, and not its size. The other quantities are unchecked. No measured shift was compared for Ce. Measured with Y alone, in other stacks: −0.14 V for 0.1 nm of its oxide, and −0.22 V for 0.7 nm (Zheng et al., IEEE Transactions on Electron Devices, 2022).", "limits": "There is no silicon channel, gate metal or fixed charge, and the layer was put at the interface by hand. The potentials have no explicit long-range electrostatics. PET-MAD's energies favour large dipoles more than r²SCAN's do, so it probably exaggerates differences between layers. The slab's free faces can set its gap. The melt's height is fixed by an assumed volume for each oxide, which the added thickness mostly repeats.", "note": "This is one small glass. Its step scatters from glass to glass by 0.6 to 1.2 V, depending on the layer, so only the mean of many is a prediction. A state's shares are as the DFT code divides it among the atoms, and another division would give other shares.", "zero_of_the_shifts": "The blank only adds HfO₂ to HfO₂, which should shift nothing, yet its vacuum step lies 0.26 ± 0.05 V from that of the stack with no layer, for an unknown cause. So the zero of these shifts is unsure by about that much, and those from the blank were mostly more negative than the measured ones.", "threshold_shift_of_all_cells_V": {"mean": -0.413, "standard_error": 0.062, "cells": 125, "mean_from_the_stack_with_no_layer": -0.145}, "r2SCAN": {"vacuum_step_hafnia_less_silica_eV": -1.385, "slab_gap_eV": 0.869, "highest_filled_state_shares": {"O": 0.93, "Si": 0.06, "Hf": 0.0, "Ce": 0.0, "Y": 0.0}, "lowest_empty_state_shares": {"O": 0.03, "Si": 0.0, "Hf": 0.0, "Ce": 0.96, "Y": 0.0}, "threshold_shift_V": 0.618, "largest_force_left_eV_per_angstrom": 0.545, "dopants": {"Ce": {"effective_coordination_number": 4.93, "oxygen_bond_angstrom": 2.21, "share_of_its_oxygens_on_Si": 0.44, "share_of_its_oxygens_on_Hf": 0.25}, "Y": {"effective_coordination_number": 5.0, "oxygen_bond_angstrom": 2.259, "share_of_its_oxygens_on_Si": 0.37, "share_of_its_oxygens_on_Hf": 0.42}}, "Si_O_Si_bridges": 42, "oxygens_on_one_Si": 12, "O_O_bonds": 0}, "structure_from_the_learned_potentials": {"cell_angstrom": [10.5, 10.5, 30.0], "elements": "O Si Si O O Si Si O O Si O O O O O O Si Si O O O O O Si O O O O O Si O O Si Si Si O O O O O Si O Si O O Si O Si O O O O O O Si Si Si O Si O Si O O O O O Si Si Si O O O O O Hf O O O O O Hf O Hf O Hf O O O O Hf O O O O O Hf O Hf Hf O Hf O O Hf Hf O O O O Hf O O Hf O O Hf Hf O Hf Hf O Hf Hf O O O Hf O O O O Hf O Hf O O Hf Hf O O O O O O O O Ce Y O O O O Y Y O O O Ce Ce O Ce O O Y O O", "tags": "1000100101101101111100110000111110100111001011001001100111001011001001112222122121212212112222211222212112121122122112121111112121122112221111111111111111111111111111", "positions_angstrom": [[0.05, 2.577, 10.424], [0.858, 0.258, 6.843], [0.683, 7.931, 6.495], [0.767, 7.976, 8.125], [8.193, 2.227, 10.956], [5.648, 7.048, 6.75], [1.409, 3.101, 6.908], [6.642, 6.848, 10.618], [6.904, 7.275, 5.697], [2.871, 10.493, 11.164], [8.405, 3.472, 18.19], [8.52, 2.298, 8.37], [3.93, 1.772, 14.047], [5.354, 9.618, 14.944], [2.857, 6.079, 8.215], [2.435, 5.311, 13.276], [2.468, 1.026, 13.931], [6.545, 8.948, 14.081], [6.405, 9.472, 9.791], [2.255, 9.357, 10.221], [10.346, 3.455, 6.65], [1.143, 9.414, 5.961], [2.416, 10.41, 12.713], [10.186, 8.24, 12.034], [4.306, 6.373, 6.094], [8.108, 4.556, 7.149], [7.948, 8.412, 7.782], [8.141, 2.042, 5.897], [6.4, 9.187, 12.473], [9.224, 1.688, 9.736], [8.567, 5.958, 9.308], [1.82, 6.319, 10.741], [5.16, 6.58, 11.201], [8.178, 8.204, 6.161], [5.504, 9.337, 11.137], [1.36, 10.481, 8.366], [1.685, 6.778, 5.967], [2.477, 1.507, 10.672], [4.496, 0.087, 11.14], [10.017, 9.212, 15.901], [8.206, 0.493, 6.451], [6.148, 6.028, 7.898], [7.119, 3.47, 10.904], [6.993, 0.261, 7.546], [2.115, 0.195, 15.282], [9.445, 10.038, 14.567], [1.627, 2.932, 8.495], [8.802, 3.104, 6.974], [10.498, 8.522, 10.48], [5.395, 8.51, 7.479], [6.852, 3.969, 9.4], [7.912, 4.799, 11.561], [4.377, 5.606, 10.187], [9.749, 0.4, 6.965], [2.838, 5.842, 6.621], [1.633, 2.69, 10.043], [8.129, 6.28, 10.835], [5.132, 4.074, 14.331], [6.639, 9.308, 8.214], [1.596, 1.596, 6.275], [1.272, 5.845, 12.241], [2.412, 4.269, 6.335], [4.508, 8.046, 11.138], [9.628, 0.197, 9.718], [9.667, 7.594, 5.972], [8.064, 9.692, 5.456], [2.831, 5.533, 9.772], [0.899, 9.18, 9.216], [7.376, 5.182, 8.466], [8.864, 7.227, 11.892], [0.149, 4.711, 12.308], [2.514, 4.009, 10.438], [4.591, 6.648, 22.733], [4.261, 8.397, 24.544], [3.112, 10.148, 24.118], [7.069, 4.898, 24.497], [5.85, 3.121, 18.877], [9.514, 8.401, 24.541], [7.112, 10.151, 22.538], [9.642, 1.153, 14.636], [0.448, 1.398, 23.011], [0.937, 4.931, 20.922], [5.705, 4.897, 23.019], [5.905, 8.413, 20.934], [3.115, 3.148, 24.115], [1.817, 4.903, 24.494], [4.873, 5.207, 17.318], [7.118, 6.642, 22.536], [8.582, 6.708, 17.599], [7.154, 10.253, 20.441], [4.588, 3.148, 22.724], [4.587, 10.151, 22.733], [9.839, 6.652, 22.728], [1.816, 1.398, 24.484], [9.513, 4.903, 24.544], [1.238, 10.156, 20.187], [0.604, 8.363, 20.94], [8.368, 6.648, 24.121], [5.703, 1.4, 23.022], [9.511, 1.394, 24.539], [8.366, 3.149, 24.126], [0.301, 9.752, 18.461], [1.863, 3.152, 22.531], [7.557, 3.251, 19.986], [4.781, 4.964, 19.257], [7.118, 3.149, 22.539], [4.637, 8.473, 17.293], [9.839, 3.152, 22.735], [0.416, 1.401, 20.908], [5.807, 10.354, 16.737], [9.832, 10.148, 22.723], [7.072, 8.398, 24.489], [9.841, 4.973, 18.19], [1.863, 10.145, 22.53], [1.867, 6.648, 22.531], [4.5, 1.596, 19.367], [7.453, 6.741, 20.458], [4.257, 1.403, 24.543], [4.604, 8.318, 19.262], [3.115, 6.647, 24.119], [6.111, 4.933, 20.828], [1.561, 3.01, 20.307], [1.596, 6.724, 20.298], [8.322, 8.572, 19.828], [3.55, 6.502, 19.81], [2.72, 8.941, 19.368], [0.454, 4.902, 23.016], [1.96, 7.325, 16.057], [1.82, 8.4, 24.488], [10.191, 4.543, 16.254], [5.628, 10.219, 19.03], [8.366, 10.147, 24.12], [7.069, 1.402, 24.498], [9.184, 8.585, 17.798], [3.459, 3.503, 19.7], [4.259, 4.894, 24.538], [0.452, 8.402, 23.013], [5.701, 8.399, 23.019], [7.116, 4.766, 15.89], [8.186, 1.352, 20.034], [6.661, 1.623, 16.268], [0.632, 3.534, 18.719], [5.735, 1.327, 20.947], [0.557, 6.605, 18.638], [6.083, 6.764, 18.992], [8.61, 5.157, 20.084], [4.802, 3.143, 16.24], [10.001, 2.675, 12.777], [7.41, 9.185, 17.234], [2.666, 1.118, 19.919], [9.945, 9.468, 13.076], [6.721, 7.382, 14.574], [6.457, 6.767, 16.776], [1.586, 5.252, 15.41], [4.267, 1.133, 17.39], [8.376, 3.51, 13.929], [1.565, 2.306, 13.427], [2.018, 9.144, 16.717], [7.025, 5.144, 13.838], [5.224, 5.822, 12.592], [3.894, 3.565, 12.74], [0.754, 7.283, 12.815], [2.894, 3.756, 16.053], [8.517, 2.833, 16.005], [5.83, 3.157, 11.765], [7.852, 9.773, 14.531]]}, "structure_after_r2SCAN": {"cell_angstrom": [10.5, 10.5, 30.0], "elements": "O Si Si O O Si Si O O Si O O O O O O Si Si O O O O O Si O O O O O Si O O Si Si Si O O O O O Si O Si O O Si O Si O O O O O O Si Si Si O Si O Si O O O O O Si Si Si O O O O O Hf O O O O O Hf O Hf O Hf O O O O Hf O O O O O Hf O Hf Hf O Hf O O Hf Hf O O O O Hf O O Hf O O Hf Hf O Hf Hf O Hf Hf O O O Hf O O O O Hf O Hf O O Hf Hf O O O O O O O O Ce Y O O O O Y Y O O O Ce Ce O Ce O O Y O O", "tags": "1000100101101101111100110000111110100111001011001001100111001011001001112222122121212212112222211222212112121122122112121111112121122112221111111111111111111111111111", "positions_angstrom": [[-0.018, 2.96, 10.415], [0.858, 0.258, 6.843], [0.683, 7.931, 6.495], [0.767, 7.976, 8.125], [8.163, 2.368, 11.032], [5.648, 7.048, 6.75], [1.409, 3.101, 6.908], [6.568, 6.931, 10.648], [6.904, 7.275, 5.697], [2.768, 10.555, 11.123], [8.47, 4.012, 18.101], [8.52, 2.298, 8.37], [4.001, 1.847, 13.816], [5.403, 9.968, 14.925], [2.857, 6.079, 8.215], [2.55, 5.712, 13.015], [2.509, 1.197, 13.821], [6.596, 9.397, 13.994], [6.355, 9.512, 9.778], [2.194, 9.31, 10.275], [10.346, 3.455, 6.65], [1.143, 9.414, 5.961], [2.372, 10.5, 12.696], [10.083, 8.414, 11.947], [4.306, 6.373, 6.094], [8.108, 4.556, 7.149], [7.948, 8.412, 7.782], [8.141, 2.042, 5.897], [6.447, 9.676, 12.405], [9.224, 1.896, 9.81], [8.52, 5.997, 9.332], [1.531, 6.316, 10.526], [5.134, 6.743, 11.379], [8.178, 8.204, 6.161], [5.47, 9.556, 11.133], [1.36, 10.481, 8.366], [1.685, 6.778, 5.967], [2.206, 1.494, 10.637], [4.377, 0.218, 10.982], [9.982, 9.444, 15.808], [8.206, 0.493, 6.451], [6.148, 6.028, 7.898], [7.024, 3.544, 10.932], [6.993, 0.261, 7.546], [2.165, 0.45, 15.241], [9.464, 10.299, 14.481], [1.627, 2.932, 8.495], [8.802, 3.104, 6.974], [10.322, 8.635, 10.373], [5.395, 8.51, 7.479], [6.852, 3.969, 9.4], [7.835, 4.882, 11.601], [4.219, 5.878, 10.389], [9.749, 0.4, 6.965], [2.838, 5.842, 6.621], [1.58, 2.813, 10.051], [8.049, 6.356, 10.832], [5.825, 3.927, 14.2], [6.639, 9.308, 8.214], [1.596, 1.596, 6.275], [1.239, 6.081, 12.135], [2.412, 4.269, 6.335], [4.56, 8.24, 11.432], [9.768, 0.47, 9.953], [9.667, 7.594, 5.972], [8.064, 9.692, 5.456], [2.772, 5.591, 9.779], [0.899, 9.18, 9.216], [7.376, 5.182, 8.466], [8.814, 7.303, 11.892], [0.157, 4.982, 12.602], [2.558, 4.06, 10.44], [4.48, 7.415, 22.539], [4.149, 9.164, 24.35], [3.001, 10.915, 23.924], [6.958, 5.665, 24.303], [5.803, 3.892, 18.684], [9.402, 9.168, 24.347], [7.001, 10.918, 22.344], [9.821, 1.383, 14.609], [0.337, 2.165, 22.817], [0.81, 5.698, 20.711], [5.594, 5.664, 22.825], [5.77, 9.154, 20.761], [3.004, 3.914, 23.921], [1.706, 5.67, 24.3], [4.607, 5.92, 17.167], [7.007, 7.409, 22.342], [8.322, 7.231, 17.564], [7.048, 10.926, 20.262], [4.477, 3.915, 22.531], [4.475, 10.918, 22.539], [9.728, 7.418, 22.534], [1.705, 2.165, 24.29], [9.402, 5.67, 24.35], [1.084, 10.914, 19.966], [0.437, 9.144, 20.768], [8.257, 7.415, 23.927], [5.592, 2.167, 22.828], [9.4, 2.161, 24.345], [8.255, 3.916, 23.932], [0.121, 10.463, 18.277], [1.752, 3.919, 22.337], [7.464, 3.894, 19.887], [4.641, 5.694, 19.126], [7.007, 3.916, 22.346], [4.381, 9.163, 17.204], [9.728, 3.919, 22.542], [0.334, 2.191, 20.696], [5.769, 10.958, 16.625], [9.721, 10.915, 22.529], [6.96, 9.165, 24.296], [9.712, 5.615, 17.951], [1.752, 10.912, 22.336], [1.756, 7.414, 22.337], [4.412, 2.317, 19.161], [7.336, 7.379, 20.266], [4.146, 2.17, 24.349], [4.438, 9.006, 19.166], [3.004, 7.414, 23.925], [5.975, 5.678, 20.678], [1.496, 3.775, 20.124], [1.418, 7.519, 20.108], [8.212, 9.222, 19.726], [3.361, 7.18, 19.632], [2.52, 9.55, 19.271], [0.342, 5.669, 22.822], [2.002, 7.542, 15.889], [1.708, 9.167, 24.294], [10.171, 5.087, 16.093], [5.496, 10.896, 18.863], [8.255, 10.914, 23.926], [6.958, 2.169, 24.304], [9.123, 9.066, 17.76], [3.423, 4.171, 19.611], [4.148, 5.661, 24.344], [0.341, 9.169, 22.819], [5.59, 9.166, 22.825], [6.965, 5.407, 15.952], [8.123, 1.999, 19.897], [6.867, 2.086, 16.303], [0.757, 4.408, 18.471], [5.681, 2.106, 20.731], [0.24, 7.548, 18.464], [5.894, 7.471, 18.845], [8.475, 5.772, 19.96], [5.226, 3.91, 16.218], [10.024, 2.906, 12.778], [7.31, 9.705, 17.165], [2.567, 1.797, 19.626], [9.844, 9.631, 13.007], [6.842, 7.833, 14.433], [6.258, 7.476, 16.609], [1.643, 5.559, 15.082], [4.37, 1.966, 17.18], [8.537, 3.76, 14.103], [1.602, 2.49, 13.369], [1.905, 9.366, 16.608], [7.334, 5.538, 13.896], [5.356, 5.95, 12.75], [4.019, 3.826, 12.934], [0.76, 7.549, 12.667], [3.323, 4.225, 15.157], [8.833, 2.992, 16.057], [5.646, 3.213, 11.601], [7.853, 10.283, 14.477]]}, "run_times": ["melt and quench of 2 cells with the learned potential PET-MAD, 64 runs (166 atoms): 2,122 to 6,489 s each on 4 vCPUs (AMD EPYC, Intel Xeon).", "r²SCAN relaxation, 128 runs (166 atoms): 437 to 18,633 s each on 16 vCPUs (AMD EPYC, Intel Xeon).", "HSE06 single point, 4 runs (166 atoms): 492 to 839 s each on 16 vCPUs (AMD EPYC)."]}